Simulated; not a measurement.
{"formula": "C6H8MnN8O4", "space_group": "Pnnm", "property": "Bader charges", "method": {"name": "r²SCAN+rVV10, with Bader's analysis of the density", "program": "our DFT code", "known_error": "In our tests on over 100 crystals, our DFT code's and VASP's mean charges of an element differed by 0.01 e in the median, and by about 0.3 e at most, in perchlorates, where our DFT code's match a calculation with all the electrons."}, "notes": ["Sites are numbered by element in the order of the structure's list, and are given only where an element's atoms differ by 0.05 e or more.", "A Bader charge is not an oxidation state: in a salt it's usually smaller, and in an alloy it also counts how the atoms share the space.", "Our own script averages the atoms' charges, and gives any maximum of the density on a bond between two like atoms of a non-metal or metalloid to those atoms.", "The remaining notes are on the crystal's structure and ground state.", "Without a U, the gap in r²SCAN+rVV10 of a compound with moments on an open d shell can be several times too narrow.", "r²SCAN+rVV10 can choose the wrong magnetic order, or give one to a crystal that really has none."], "structure": {"cell": {"a": 5.598, "b": 14.326, "c": 7.051}, "sites": [["Mn", "2a", 0, 0, 0], ["C", "4f", 0, 0.5, 0.3899], ["C", "4g", 0.1597, 0.2944, 0], ["C", "4g", 0.1608, 0.7902, 0], ["O", "8h", 0.1976, 0.4898, 0.3086], ["N", "4g", 0.0239, 0.1534, 0], ["N", "4g", 0.0839, 0.7012, 0], ["N", "4g", 0.2287, 0.2069, 0], ["N", "4g", 0.2398, 0.6248, 0], ["H", "4g", 0.2758, 0.3546, 0], ["H", "4g", 0.3484, 0.8082, 0], ["H", "8h", 0.2058, 0.5847, 0.1165]], "relaxed_in": "r²SCAN+rVV10", "starting_structure": "a measured one from the Crystallography Open Database"}, "values": {"mean_charges_e": {"Mn": 1.56, "C": 1.28, "O": -1.28, "N": -0.84, "H": 0.32}, "charges_of_unlike_sites_e": {"C1": 1.73, "C2": 1.04, "C3": 1.08, "N1": -0.87, "N2": -0.99, "N3": -0.77, "N4": -0.73, "H1": 0.18, "H2": 0.19, "H3": 0.45}, "mean_basin_volumes_Å3": {"Mn": 10.4, "C": 7.9, "O": 16.5, "N": 14.8, "H": 4.5}}, "ground_state": {"method": "r²SCAN+rVV10", "program": "our DFT code", "energy_above_hull_meV_per_atom": 259, "magnetic_order": "antiferromagnetic"}, "run_times": {"this_property": ["Our DFT code, r²SCAN+rVV10 single point with Bader charges (108 atoms, 32 k-points, spin-polarised): 3.2 min on 16 vCPUs (AMD EPYC)."]}}